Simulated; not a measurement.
{"formula": "Ca2Pb", "space_group": "Pnma", "property": "point defect", "of": {"defect": "B on Pb's site"}, "method": {"name": "HSE06 supercell at one k-point, with the atoms held where r²SCAN left them after a search in PBEsol, and corrected for its size", "program": "VASP 6.6.1, with our DFT code for the band gap and the permittivities, our DFT code for the step to the valence-band top, and pydefect 0.10.1 for the correction", "known_error": "Only two deep acceptors' levels were checked, which were 0.06 and 0.13 eV deeper than measured. Any check of this hybrid's levels against measurement, here or in the notes, used r²SCAN's step from the supercell's highest filled level to the valence-band top. None was repeated with the hybrid's own step, which is used here. That step is calculated in our DFT code, and is taken to be the same in VASP."}, "notes": ["Charges from +1 to −1 were calculated, in a supercell of 48 atoms whose images lie 12.5 Å apart. There, at one mean-value k-point, away from Γ, VASP relaxed eight defect structures with PBEsol, and then, with r²SCAN, the best at each charge that the defect held. A relaxation stops, often at its first step in the second functional, once it is predicted to gain under 4 meV more in the first or 8 meV in the second, and that gain is counted. One that runs out of steps may have up to 50 meV left. The size correction (after Kumagai and Oba) uses a static permittivity of 23 to 28 by axis, from our DFT code's perturbation theory with r²SCAN. That functional gives this crystal a direct gap of only 0.31 eV, so the permittivity is a rough one, from a coarse k-mesh that avoids the points of high symmetry.", "Only the nearest neighbours are listed, so longer bonds may be left out.", "The remaining notes are on the crystal's structure and ground state.", "The ground state's two gaps alone don't show whether spin–orbit coupling has inverted the bands.", "Without spin–orbit coupling, the gap in r²SCAN of a compound of Pb, Bi or Po can be far wider than the real one, as it is in PbTe and Bi₂Te₃.", "With spin–orbit coupling a gap in r²SCAN is usually too narrow, unless the bands are inverted, so it needn't be nearer the real one than the gap without."], "caution": "Some of these results are doubtful; see the notes after them.", "values": {"host_band_gap_eV": 0.36, "stable_charges": [0, -1], "transition_levels": [{"charges": "0/-1", "above_valence_band_eV": null, "below_conduction_band_eV": null}]}, "structure": {"cell": {"a": 7.991, "b": 5.111, "c": 9.581}, "sites": [["Ca", "4c", 0.021, 0.25, 0.184], ["Ca", "4c", 0.1575, 0.25, 0.5717], ["Pb", "4c", 0.2507, 0.25, 0.8928]], "relaxed_in": "r²SCAN", "starting_structure": "a calculated one from the Materials Project"}, "ground_state": {"method": "r²SCAN", "program": "our DFT code", "energy_above_hull_meV_per_atom": 0, "magnetic_order": "none"}, "notes_on_the_results": {"notes": ["VASP then ran HSE06 on two of the defect's structures and on the perfect cell, with the atoms held. Those are the states that were stable in r²SCAN or might become so, and the hybrid hasn't tested any other charge. The valence-band top is the perfect cell's highest level, moved by HSE06's own step from its k-point to the true top, and the gap of 0.4 eV is HSE06's by our DFT code. These values leave out spin–orbit coupling, which narrows the ground state's gap by 0.12 eV. The step from the perfect cell's highest filled level to the valence-band top is 0.23 eV, by two HSE06 runs in our DFT code on r²SCAN's structures: the perfect supercell at its one k-point, and the crystal's own cell on a k-mesh. Having only one k-point shifts that level, usually downwards through the exact exchange, and counting the step from it cancels that error.", "A carrier is widely spread in the hybrid. In so small a cell its exchange with itself and the size correction then make its level too deep, so that isn't settled. In our tests such acceptors came out 0.15 to 0.35 eV deeper than measured.", "As the Fermi level rises through the gap, the defect's charge goes from 0 to −1. (0/−1) isn't settled, and came out 0.03 eV above the valence-band top and 0.33 eV below the conduction-band bottom. No positive state was found to be stable in the gap.", "Counting from the valence-band top, the study from r²SCAN's energies, in the same gap, has (0/−1) shallow, under 0.01 eV from the valence-band top by a hydrogen-like model.", "At a charge of −1, it has 7 Ca at 2.77 to 3.32 Å, where Pb had 9 Ca at 3.16 to 3.72 Å (of which 2 Ca are now 4.02 to 4.10 Å away), and lies 0.3 Å off the site. At a charge of 0, with one unpaired electron, it has 7 Ca at 2.80 to 3.28 Å, where Pb had 9 Ca at 3.16 to 3.72 Å (of which 2 Ca are now 4.04 to 4.09 Å away).", "At a charge of 0 a carrier has a wide orbital, which in so small a cell gains up to 0.08 eV too much by exchange with itself, so it may be bound that much less."]}, "run_times": {"this_property": ["Our DFT code, r²SCAN single point (12 atoms, 24 k-points): 11 s on 4 vCPUs (AMD EPYC).", "Our DFT code, HSE06 single point with band energies (12 atoms, 54 k-points, bands at 3 k-points): 3.8 min on 16 vCPUs (AMD EPYC).", "Our DFT code, r²SCAN single point with band energies (12 atoms, 54 k-points, bands at 4 k-points): 16 s on 4 vCPUs (AMD EPYC).", "Our DFT code, r²SCAN DFPT permittivity and Born charges with their ground state (12 atoms, 45 k-points): 4.2 min on 16 vCPUs (AMD EPYC).", "Our DFT code, r²SCAN DFPT Γ-point phonons with their ground state (12 atoms, 45 k-points): 14 min on 16 vCPUs (AMD EPYC).", "pydefect, finite-size charge corrections, 8 runs: 2 to 3 s each on 4 vCPUs, summing to 17 s.", "Our DFT code, HSE06 single point of the perfect supercell for the step to the valence-band top (48 atoms, 1 k-point): 14 s on 16 vCPUs (Intel Xeon).", "Our DFT code, HSE06 single point with band edges for the step to the valence-band top (12 atoms, 60 k-points): 30 s on 16 vCPUs (Intel Xeon).", "Its runs, timed or not, include those on the perfect crystal, and the semilocal search for the defect's structures."]}}